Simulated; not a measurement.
{"formula": "Cu2NiSn", "space_group": "Fm-3m", "property": "relaxed structure and ground state", "method": {"name": "rev-vdW-DF2", "program": "VASP 6.6.1", "in_general": "The crystal is relaxed with density functional theory in VASP, a plane-wave PAW code, using rev-vdW-DF2, a nonlocal van der Waals functional, with spin. DFT starts from a learned potential's guess (PET-MAD or PET-OMat) where that lies near the starting structure, and from the starting structure too where the guess goes far. A few collinear magnetic orders are tried wherever a moment survives, and the relaxation keeps the starting symmetry unless such an order lowers it. All this is at 0 K, for perfectly ordered crystals, without zero-point energy, spin–orbit coupling or a Hubbard U. VASP gives the energies, forces and stresses, and our own optimiser moves the atoms and the cell, with the stress corrected for the finite cutoff."}, "structure": {"cell": {"a": 6.04}, "sites": [["Cu", "8c", 0.25, 0.25, 0.25], ["Ni", "4a", 0, 0, 0], ["Sn", "4b", 0.5, 0.5, 0.5]], "relaxed_in": "rev-vdW-DF2", "starting_structure": "a calculated one from the Materials Project", "before_relaxation": {"space_group": "Fm-3m", "cell": {"a": 6.051}, "sites": [["Cu", "8c", 0.25, 0.25, 0.25], ["Ni", "4a", 0, 0, 0], ["Sn", "4b", 0.5, 0.5, 0.5]]}}, "values": {"volume_Å3_per_atom": 13.77, "density_g_per_cm3": 9.18, "formation_energy_eV_per_atom": 0.037, "band_gap_eV": 0.0, "magnetic_order": "none"}, "notes_on_the_results": {"notes": ["Relaxed Cu₂NiSn: space group Fm-3m, 4 atoms in the primitive cell, 13.77 Å³ per atom, 9.18 g/cm³", "Neighbours: Cu has 4 Ni at 2.62 Å, 4 Sn at 2.62 Å and 6 Cu at 3.02 Å. Ni has 8 Cu at 2.62 Å and 6 Sn at 3.02 Å. Sn has 8 Cu at 2.62 Å and 6 Ni at 3.02 Å.", "Formation energy: 0.037 eV per atom, from fcc Cu (space group Fm-3m), ferromagnetic fcc Ni (space group Fm-3m) and grey Sn (space group Fd-3m).", "Magnetism: no moments. No lower state came from starting with parallel or opposed spins.", "Band gap (rev-vdW-DF2): none, so it is a metal. The density of states at the Fermi level, averaged over about 0.1 eV, is 0.43 per eV per atom."]}, "run_times": {"this_calculation": ["The learned potential PET-OMat, first guess at the structure, which DFT may not use (4 atoms): 7 s on 4 vCPUs (Intel Xeon).", "VASP, rev-vdW-DF2 single point, 8 runs (light settings): from 22 s (4 atoms, 5×5×5 k-mesh, spin-polarised) to 1.9 min (8 atoms, 256 k-points, spin-polarised) on 16 vCPUs, summing to 6.2 min.", "The learned potential PET-OMat, finite-difference Hessian to precondition DFT's relaxation, 2 runs (4 atoms): 8 s each on 4 vCPUs (Intel Xeon).", "VASP, rev-vdW-DF2 relaxation, 2 runs (4 atoms, 3 steps): 56 s (7×7×7 k-mesh) and 1.8 min (2,000 k-points) on 16 vCPUs (Intel Xeon).", "VASP, rev-vdW-DF2 single point with band energies (4 atoms, 9×9×9 k-mesh, bands at 72 k-points): 56 s on 16 vCPUs (Intel Xeon).", "Together these used 2.7 vCPU-hours."]}}